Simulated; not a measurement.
{"formula": "Rh2As", "space_group": "Fm-3m", "property": "phonon spectrum", "method": {"name": "harmonic phonons by finite displacements in r²SCAN", "program": "The DFT code for the forces and phonopy 4.13 for the interpolation, with our own scripts for the force constants and sums", "known_error": "In our tests on crystals that r²SCAN makes metals without moments, the entropy at 298 K was typically 2% from the measured one and at worst 13% too low (13 crystals), the highest optical frequency at Γ, without any longitudinal shift, typically 4% and at worst 14% (14), and the zone's boundary wasn't tested."}, "notes": ["The force constants are from frozen waves at 6 distinct wavevectors, on a superlattice that is at least 11 Å across.", "The electrons are smeared by 0.15 eV, which weakens any anomaly that comes from the Fermi surface.", "The sums over the modes are given whether or not the crystal survives to each temperature, and leave out anharmonicity, thermal expansion and the electrons' part.", "The k-points can move a metal's low modes far: in our tests a denser mesh raised one by half in one metal, and made a large imaginary one real in another.", "An instability that the Fermi surface causes between the calculated wavevectors could be missed, as could a weak one to a uniform strain.", "The Debye temperature is that of a Debye spectrum with the same mean frequency, and can lie far from the usual one, which rests on the sound waves.", "The dispersion's lines are in the reciprocal axes of the conventional cell, and run from Γ up to the wave that doubles the primitive cell. A point with * is interpolated, which is least sure for the lowest branches, and can make a real mode imaginary."], "structure": {"cell": {"a": 5.692}, "sites": [["Rh", "8c", 0.25, 0.25, 0.25], ["As", "4a", 0, 0, 0]], "relaxed_in": "r²SCAN", "starting_structure": "a calculated one from the Materials Project"}, "values": {"has_imaginary_modes": false, "highest_frequency_cm-1": 268, "optical_frequencies_at_gamma_cm-1": [220, 220, 220, 243, 243, 243], "frequencies_at_zone_boundary_cm-1": {"L": [115, 115, 160, 169, 169, 194, 248, 248, 250], "X": [115, 120, 120, 136, 136, 224, 266, 266, 268]}, "dispersion_cm-1": {"(ζ, 0, 0)": {"ζ = 0": [0, 0, 0, 220, 220, 220, 243, 243, 243], "ζ = 1/4*": [35, 35, 84, 206, 206, 211, 250, 251, 251], "ζ = 1/2": [69, 69, 155, 181, 181, 183, 260, 260, 262], "ζ = 3/4*": [99, 99, 141, 155, 155, 205, 265, 265, 268], "ζ = 1": [115, 120, 120, 136, 136, 224, 266, 266, 268]}, "(ζ, ζ, 0)": {"ζ = 0": [0, 0, 0, 220, 220, 220, 243, 243, 243], "ζ = 1/4*": [48, 65, 107, 191, 200, 210, 244, 252, 262], "ζ = 1/2": [92, 111, 152, 176, 179, 186, 246, 247, 267], "ζ = 3/4*": [112, 131, 132, 140, 153, 223, 252, 257, 260], "ζ = 1": [115, 120, 120, 136, 136, 224, 266, 266, 268]}, "(ζ, ζ, ζ)": {"ζ = 0": [0, 0, 0, 220, 220, 220, 243, 243, 243], "ζ = 1/8*": [38, 38, 65, 206, 213, 213, 246, 246, 254], "ζ = 1/4*": [73, 73, 122, 186, 198, 198, 249, 249, 263], "ζ = 3/8*": [101, 101, 160, 177, 180, 180, 249, 249, 259], "ζ = 1/2": [115, 115, 160, 169, 169, 194, 248, 248, 250]}}, "density_of_states": {"bin_width_cm-1": 20, "percent_of_modes": [0, 0, 1, 2, 4, 11, 9, 11, 13, 8, 6, 1, 23, 10]}, "mean_frequency_cm-1": 183, "mean_frequency_by_element_cm-1": {"Rh": 170, "As": 210}, "debye_temperature_of_the_mean_frequency_K": 351, "widest_gap_cm-1": 18, "branch_groups": [{"branches": 6, "range_cm-1": [0, 225], "kinetic_energy_percent": {"Rh": 81, "As": 19}}, {"branches": 3, "range_cm-1": [243, 268], "kinetic_energy_percent": {"As": 62, "Rh": 38}}], "zero_point_energy_meV_per_atom": 34.0, "vibrational_free_energy_meV_per_atom": {"50 K": 34, "100 K": 31, "200 K": 15, "298 K": -12, "600 K": -137, "1000 K": -362}, "vibrational_entropy_J_per_K_mol_atoms": {"50 K": 2.1, "100 K": 8.9, "200 K": 21.7, "298 K": 30.6, "600 K": 47.4, "1000 K": 60.0}, "isochoric_heat_capacity_J_per_K_mol_atoms": {"50 K": 5.4, "100 K": 14.5, "200 K": 21.4, "298 K": 23.2, "600 K": 24.5, "1000 K": 24.8}, "isochoric_specific_heat_at_298_K_J_per_g_K": 0.248, "mean_on_site_force_constant_N_per_m": {"Rh": 193, "As": 212}, "rms_displacement_along_one_axis_at_298_K_Å": {"Rh": 0.064, "As": 0.064}, "rms_displacement_along_one_axis_at_0_K_Å": {"Rh": 0.033, "As": 0.035}}, "ground_state": {"method": "r²SCAN", "program": "dft", "energy_above_hull_meV_per_atom": 0, "magnetic_order": "none"}, "notes_on_the_results": {"notes": ["The zone's boundary is listed only where a wave doubles the cell. The softest mode there has 57% of its kinetic energy on Rh and 43% on As, and moves the atoms mostly across the wavevector. As moves furthest."]}, "run_times": {"this_property": ["r²SCAN single point (3 atoms, 3,456 k-points): 8 s on 4 vCPUs (AMD EPYC).", "r²SCAN single point, 9 runs: from 19 s (3 atoms, 3,456 k-points) to 69 s (12 atoms, 864 k-points) on 16 vCPUs (AMD EPYC), summing to 6.1 min.", "phonopy, phonon spectrum and thermal properties from given force constants (3 atoms): 2 s on 4 vCPUs (AMD EPYC).", "phonopy, phonon density of states from given force constants (3 atoms): 2 s on 4 vCPUs (AMD EPYC).", "phonopy, phonon dispersion from given force constants (3 atoms): 2 s on 4 vCPUs (AMD EPYC).", "Together these used 99 vCPU-minutes."]}}